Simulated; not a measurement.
{"formula": "K2BaPu2O7", "space_group": "I4/mmm", "property": "effective masses", "method": {"name": "r²SCAN without spin–orbit coupling or phonons, as the bare bands' conductivity masses, averaged over each edge's carriers at 300 K", "program": "The DFT code and BoltzTraP2 26.3.1"}, "notes": ["A carrier's mass is the harmonic mean over directions.", "The distance to the next band is the least at one k-point, among the states within 0.1 eV of the edge.", "The masses are averaged over magnetic domains.", "The moments are held in their order, which a real crystal may have lost at 300 K. Another order, even of nearly the same energy, can halve or double a heavy mass.", "Values are capped at 50 mₑ. A heavier mass is only rough, and the interpolation's noise can make it far too light.", "In reality an actinide's 5f bands are much changed by spin–orbit coupling and by correlation, which are left out, so the figures for any edge that is made of them are only a rough guide.", "Coordinates of k are in the reciprocal axes of the conventional cell.", "The remaining notes are on the crystal's structure and ground state.", "A partly filled 5f shell has several states in r²SCAN, and a calculation can end in one that is up to 0.1 eV per atom above the lowest, with another gap and another ranking of the magnetic orders.", "r²SCAN puts the filled 5f levels of plutonium too high and the empty ones too low, so the real gap may be much wider than r²SCAN's, as it was by 1.5 to 2 eV in our tests of three dioxides.", "r²SCAN can choose the wrong magnetic order, or give one to a crystal that really has none."], "caution": "Some of these results are doubtful; see the notes after them.", "structure": {"cell": {"a": 4.353, "c": 21.758}, "sites": [["K", "4e", 0, 0, 0.1899], ["Ba", "2a", 0, 0, 0], ["Pu", "4e", 0, 0, 0.4011], ["O", "2b", 0, 0, 0.5], ["O", "4e", 0, 0, 0.3117], ["O", "8g", 0, 0.5, 0.0907]], "relaxed_in": "r²SCAN", "starting_structure": "a calculated one from the Alexandria database"}, "values": {"electron_mass_mₑ": 4.6, "electron_masses_by_direction_mₑ": {"in the ab plane": 3.0, "along c": "over 50"}, "electron_density_of_states_mass_mₑ": 5.8, "effective_density_of_conduction_states_at_300_K_per_cm3": 3.5e+20, "conduction_bottom_at": "zone-boundary point k = (0.5, 0.5, 0)", "distance_to_the_next_conduction_band_of_its_spin_eV": 0.23, "hole_mass_mₑ": 3.4, "hole_masses_by_direction_mₑ": {"in the ab plane": 2.3, "along c": "over 50"}, "hole_density_of_states_mass_mₑ": 4.9, "effective_density_of_valence_states_at_300_K_per_cm3": 2.8e+20, "valence_top_at": "Γ", "distance_to_the_next_valence_band_of_its_spin_eV": 0.28}, "ground_state": {"method": "r²SCAN", "program": "dft", "energy_above_hull_meV_per_atom": 11, "magnetic_order": "antiferromagnetic"}, "notes_on_the_results": {"notes": ["Electrons, whose edge lies at the zone-boundary point k = (0.5, 0.5, 0): 3.04 mₑ in the ab plane and 35000 along c, with a harmonic mean of 4.55. Their density-of-states mass, with all bands and valleys, is 5.85 mₑ. At the edge's own wavevector, the next band of its spin lies 0.31 eV higher. Among the states within 0.1 eV of the edge, that vertical distance falls to about 0.23 eV.", "Holes, whose edge lies at Γ: 2.26 mₑ in the ab plane and 2500 along c, with a harmonic mean of 3.40. Their density-of-states mass, with all bands and valleys, is 4.95 mₑ. At the edge's own wavevector, the next band of its spin lies 0.32 eV lower. Among the states within 0.1 eV of the edge, that vertical distance falls to about 0.28 eV.", "The gap of these bands, 0.52 eV, is well under HSE06's, 2.40, so their edges may be other states than the real ones, or have other shapes.", "The remaining notes are on the crystal's structure and ground state.", "The ground state's moments on plutonium are the spins alone, without the orbital moments that spin–orbit coupling brings. The real moments on plutonium, and their order, may be quite different, or they may vanish.", "A distortion to a lower symmetry shifts atoms by up to 0.02 Å, which is averaged out in the structure that is given."], "on_the_method": {"known_error": "We have no test on magnets or on bands as narrow as its electrons' and holes', whose masses depend strongly on the functional, and whose real carriers often hop as small polarons."}}, "run_times": {"this_property": ["r²SCAN single point with band energies, 6 runs (12 atoms, 200 k-points, spin-polarised): from 38 s (bands at 1 k-point) to 3.1 min (bands at 293 k-points) on 16 vCPUs, summing to 12 min.", "BoltzTraP2, band interpolation and Boltzmann transport (12 atoms, 10 bands, 579 irreducible k-points): 6 s on 4 vCPUs (AMD EPYC).", "Together these used 3.2 vCPU-hours."]}}